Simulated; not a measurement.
{"formula": "Rb5IBr4", "space_group": "Immm", "property": "orbital make-up of the electronic states", "method": {"name": "r²SCAN+rVV10, with Löwdin's projections of the states", "program": "our DFT code", "known_error": "In our tests on 61 crystals, our DFT code and VASP agreed within 0.05 eV on a centre and 1 point on a share nine times in ten, but another choice of orbitals often changes a share by 10 to 60% of itself, and typically moves a centre by 0.1 eV, or by 0.3 for an early metal's d and 0.7 for a metal's p."}, "notes": ["Our DFT code projects the states on free atoms' orbitals, made orthogonal by Löwdin's method, and our own script averages over energy, so counts and shares are approximate.", "A shell's centre is the mean energy of the middle 80% of its filled states, over all its element's atoms, and its marks are the means around their 10% and 90% points. Its count includes its share of the bonds, so a formally empty shell has one too.", "Energies are from the valence-band top, and states are counted down to −17 eV. A shell may have gaps between its marks, so its centre is a mean and needn't be a level. Weight in a distant band can pull a mark far out, and the centre too.", "The shares of the highest filled and the lowest empty state are means over any states that are degenerate with them. Those within 0.3 eV can differ, since a flatter band nearby can outweigh that state.", "These states are calculated without spin–orbit coupling, which would split Br 4p, I 5p and Rb 4p.", "The remaining notes are on the crystal's structure and ground state.", "The gap of a halide in r²SCAN+rVV10 is typically 25 to 35% too narrow, by our tests.", "With spin–orbit coupling a gap in r²SCAN+rVV10 is usually too narrow, so it needn't be nearer the real one than the gap without."], "caution": "Some of these results are doubtful; see the notes after them.", "structure": {"cell": {"a": 4.901, "b": 6.959, "c": 24.534}, "sites": [["Rb", "2a", 0, 0, 0], ["Rb", "4i", 0, 0, 0.1981], ["Rb", "4i", 0, 0, 0.3923], ["I", "2d", 0.5, 0, 0.5], ["Br", "4j", 0.5, 0, 0.1005], ["Br", "4j", 0.5, 0, 0.2959]], "relaxed_in": "r²SCAN+rVV10", "starting_structure": "a calculated one from the Alexandria database"}, "values": {"filled_shells": {"Rb 4p": {"electrons_per_atom": 6.0, "centre_eV": -9.17, "lower_mark_eV": -9.3, "upper_mark_eV": -9.1}, "I 5p": {"electrons_per_atom": 5.7, "centre_eV": -0.36, "lower_mark_eV": -0.9, "upper_mark_eV": -0.1}, "Br 4p": {"electrons_per_atom": 5.8, "centre_eV": -0.8, "lower_mark_eV": -1.1, "upper_mark_eV": -0.6}}, "shares_within_0.3_eV_of_the_valence_band_top_percent": {"I 5p": 84, "Br 4p": 13, "the rest": 2}, "shares_within_0.3_eV_of_the_conduction_band_bottom_percent": {"Br 4p": 1, "the rest": 98}, "shares_of_the_highest_filled_state_percent": {"I 5p": 93, "Br 4p": 6, "the rest": 1}, "shares_of_the_lowest_empty_state_percent": {"the rest": 100}}, "ground_state": {"method": "r²SCAN+rVV10", "program": "our DFT code", "energy_above_hull_meV_per_atom": 9, "magnetic_order": "none"}, "notes_on_the_results": {"notes": ["The highest energy at which Rb 4p holds most of the states is −8.86 eV, and the next band begins 7.50 eV above that.", "The rest of the states lies in shells that aren't named, such as most elements' outer s, or in no orbital, as between the atoms. At the conduction-band bottom it is so large that the named shells are a poor description. Most metals' empty p shells aren't projected on, so their neighbours' counts and shares take in part of that weight."]}, "run_times": {"this_property": ["Our DFT code, r²SCAN+rVV10 single point with density of states (10 atoms, 5×5×5 k-mesh, 12×12×12 k-mesh for the density of states): 32 s on 16 vCPUs (AMD EPYC)."]}}